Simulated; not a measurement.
{"formula": "La2Cu4GaSn3", "space_group": "P-4m2", "property": "optical response and colour of a metal", "method": {"name": "r²SCAN", "program": "dft", "known_error": "In our tests on 21 metals, its reflectance near 633 nm missed the measured one by 4 percentage points in the median, but by 19 to 28 in copper, TiN and AuAl₂, and in an earlier test by 38 in VN."}, "notes": ["The spectrum is that of independent particles, without local fields or spin–orbit coupling. The free electrons' damping isn't calculated, but taken as 0.1 eV. The transitions between bands are smeared by 0.1 eV, and their lifetimes, which would smooth peaks and dips, are left out.", "A reflectance is a flat surface's at normal incidence, and the colour is that of its mirror reflection in daylight. They and ε are means over polarisations. The film is free-standing and has that mean ε, and the sunlight is AM1.5G. The sphere is far smaller than the wavelength, and a value for a range is a mean over photon energy.", "r²SCAN puts the filled d bands of Cu too high, so any transitions from them begin too low, in a true metal by some tenths of an eV. r²SCAN misplaces the f levels of La, so the transitions from or to them are unreliable.", "The lowest plasmon is taken as the first energy at which ε₁ rises through zero with an ε₂ under 2, or under 5 if that zero is sharp. The strongest peak of energy loss can lie far higher. Over 8 eV ε₁ often grazes zero, so the plasmon can be many eV wide, and another zero could have counted. Its energy hasn't been tested against measurement."], "structure": {"cell": {"a": 4.414, "c": 10.594}, "sites": [["La", "2g", 0, 0.5, 0.2484], ["Cu", "1a", 0, 0, 0], ["Cu", "1b", 0.5, 0.5, 0], ["Cu", "2g", 0, 0.5, 0.6271], ["Ga", "1c", 0.5, 0.5, 0.5], ["Sn", "1d", 0, 0, 0.5], ["Sn", "2g", 0, 0.5, 0.8697]], "relaxed_in": "r²SCAN", "starting_structure": "a calculated one from the Alexandria database"}, "values": {"unscreened_plasma_energy_of_free_electrons_eV": 4.71, "least_unscreened_plasma_energy_over_polarisations_eV": 3.87, "polarisation_of_plasmon_and_onset": "across c", "lowest_plasmon_eV": 13.14, "interband_onset_eV": null, "reflectance_percent": {"450 nm": 47, "550 nm": 50, "633 nm": 51, "650 nm": 51}, "permittivity_at_633_nm": {"ε1": -0.28, "ε2": 18}, "interband_ε2": {"0.5 eV": 51, "0.75 eV": 28, "1 eV": 18, "1.25 eV": 15, "1.5 eV": 18, "2 eV": 17, "3 eV": 13, "5 eV": 8.5}, "plasmonic_quality_−ε1/ε2_at_633_nm": 0.02, "colour_CIELAB": {"L*": 76, "a*": -1, "b*": 3, "C*": 3}, "sunlight_absorbed_by_an_opaque_piece_percent": 43, "daylight_through_a_10_nm_film_percent": 27, "width_of_hyperbolic_range_eV": 0.0, "absorption_of_a_small_sphere_in_water_um2_per_um3": {"400 to 700 nm": 17, "700 to 1350 nm": 7.5}, "mean_interband_ε2_from_800_to_2500_nm": 23}, "ground_state": {"method": "r²SCAN", "program": "dft", "energy_above_hull_meV_per_atom": 0, "magnetic_order": "none"}, "notes_on_the_results": {"notes": ["The free electrons' plasma energy is 4.71 eV (5.1 across c and 3.9 along c). The plasmon is given for light polarised across c, where the crystal conducts best. That polarisation's ε₁ first rises through zero at 1.37 eV, but with an ε₂ of 18 that is too damped to count as a plasmon. The lowest zero that is sharp, or has little loss, is the plasmon at 13.14 eV.", "For light polarised across c, the ε₂ of the transitions between bands is already over 1 at 0.3 eV, the lowest energy that is looked at, so no onset is given. A clear window, in which it stays under 1 just above the plasmon, is looked for only where the plasmon lies under 5 eV.", "At 633 nm, by axis, ε is −0.96 + 20i across c and 1.1 + 14i along c. Depending on the polarisation, it reflects 54% across c and 46% along c, a contrast of 8 points.", "The absorption of a small sphere of it in water has no strong, clear peak between 0.5 and 5 eV, but rises to 61 μm² per μm³ by 5 eV. The sphere's plasmon needs ε₁ near −3.5 and a small ε₂.", "From 1.64 eV to 3.38 eV, ε₁ is negative for one polarisation and positive for another, and that is the widest of several such stretches. But to count as hyperbolic it has to be larger in size than ε₂ in both, and no such range is 0.05 eV wide. Within that stretch it comes nearest at 2.49 eV, where ε is −2.5 + 15i across c and 2.0 + 12i along c."]}, "run_times": {"this_property": ["r²SCAN single point with independent-particle optics (10 atoms, 294 k-points, 147-point k-mesh for the optics, 162 bands, k·p interpolation between the k-points): 97 s on 4 vCPUs (AMD EPYC)."]}}